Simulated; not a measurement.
{"formula": "C18H16ClN2OP", "space_group": "P-1", "property": "orbital make-up of the electronic states", "method": {"name": "r²SCAN+rVV10, with Löwdin's projections of the states", "program": "our DFT code", "known_error": "In our tests on 61 crystals, our DFT code and VASP agreed within 0.05 eV on a centre and 1 point on a share nine times in ten, but another choice of orbitals often changes a share by 10 to 60% of itself, and typically moves a centre by 0.1 eV, or by 0.3 for an early metal's d and 0.7 for a metal's p."}, "notes": ["Our DFT code projects the states on free atoms' orbitals, made orthogonal by Löwdin's method, and our own script averages over energy, so counts and shares are approximate.", "A shell's centre is the mean energy of the middle 80% of its filled states, over all its element's atoms, and its marks are the means around their 10% and 90% points. Its count includes its share of the bonds, so a formally empty shell has one too.", "Energies are from the valence-band top, and states are counted down to −12 eV. A shell may have gaps between its marks, so its centre is a mean and needn't be a level. Weight in a distant band can pull a mark far out, and the centre too.", "The shares of the highest filled and the lowest empty state are means over any states that are degenerate with them. Those within 0.3 eV can differ, since a flatter band nearby can outweigh that state.", "The rest of the states lies in shells that aren't named, such as most elements' outer s, or in no orbital, as between the atoms.", "The remaining notes are on the crystal's structure and ground state.", "In a crystal of molecules, the gap in r²SCAN+rVV10 was typically 35 to 45% narrower than by G₀W₀ in our tests."], "caution": "Some of these results are doubtful; see the notes after them.", "values": {"filled_shells": {"C 2p": {"electrons_per_atom": 2.9, "centre_eV": -5.39, "lower_mark_eV": -10.1, "upper_mark_eV": -1.8}, "H 1s": {"electrons_per_atom": 0.7, "centre_eV": -6.48, "lower_mark_eV": -10.5, "upper_mark_eV": -3.7}, "P 3p": {"electrons_per_atom": 1.8, "centre_eV": -6.01, "lower_mark_eV": -10.1, "upper_mark_eV": -3.5}, "O 2p": {"electrons_per_atom": 5.0, "centre_eV": -3.23, "lower_mark_eV": -6.2, "upper_mark_eV": -1.9}, "N 2p": {"electrons_per_atom": 3.7, "centre_eV": -4.73, "lower_mark_eV": -10.0, "upper_mark_eV": -0.6}, "Cl 3p": {"electrons_per_atom": 5.1, "centre_eV": -3.72, "lower_mark_eV": -7.0, "upper_mark_eV": -1.9}}, "shares_within_0.3_eV_of_the_valence_band_top_percent": {"C 2p": 44, "N 2p": 41, "Cl 3p": 9, "H 1s": 2, "P 3p": 1, "O 2p": 1, "the rest": 2}, "shares_within_0.3_eV_of_the_conduction_band_bottom_percent": {"C 2p": 84, "N 2p": 4, "P 3p": 2, "H 1s": 1, "the rest": 8}, "shares_of_the_highest_filled_state_percent": {"C 2p": 44, "N 2p": 40, "Cl 3p": 8, "H 1s": 2, "P 3p": 1, "O 2p": 1, "the rest": 2}, "shares_of_the_lowest_empty_state_percent": {"C 2p": 84, "N 2p": 4, "P 3p": 2, "H 1s": 1, "O 2p": 1, "the rest": 9}}, "structure": {"cell": {"a": 8.351, "b": 8.977, "c": 12.208, "alpha": 105.65, "beta": 101, "gamma": 107.52}, "sites": [["C", "2i", 0.0261, 0.1636, 0.2033], ["C", "2i", 0.0112, 0.2042, 0.015], ["C", "2i", 0.0707, 0.8314, 0.9009], ["C", "2i", 0.1503, 0.2431, 0.7328], ["C", "2i", 0.2045, 0.1941, 0.2241], ["C", "2i", 0.1892, 0.2341, 0.0348], ["C", "2i", 0.1879, 0.1669, 0.631], ["C", "2i", 0.224, 0.6917, 0.3522], ["C", "2i", 0.2268, 0.6162, 0.2371], ["C", "2i", 0.2392, 0.4129, 0.7952], ["C", "2i", 0.2867, 0.2299, 0.1398], ["C", "2i", 0.3028, 0.8626, 0.4053], ["C", "2i", 0.3149, 0.7144, 0.182], ["C", "2i", 0.3127, 0.2602, 0.5899], ["C", "2i", 0.3662, 0.5067, 0.7554], ["C", "2i", 0.3982, 0.888, 0.2442], ["C", "2i", 0.4017, 0.4299, 0.652], ["C", "2i", 0.4161, 0.8361, 0.748], ["H", "2i", 0.065, 0.7927, 0.0663], ["H", "2i", 0.037, 0.8646, 0.7309], ["H", "2i", 0.0513, 0.1701, 0.7635], ["H", "2i", 0.1197, 0.0338, 0.5835], ["H", "2i", 0.2098, 0.8547, 0.9182], ["H", "2i", 0.1623, 0.4827, 0.193], ["H", "2i", 0.2117, 0.474, 0.875], ["H", "2i", 0.2776, 0.1866, 0.3047], ["H", "2i", 0.2539, 0.2587, 0.9691], ["H", "2i", 0.3009, 0.9238, 0.4945], ["H", "2i", 0.3246, 0.662, 0.0936], ["H", "2i", 0.2727, 0.7966, 0.7278], ["H", "2i", 0.3439, 0.2001, 0.5114], ["H", "2i", 0.4431, 0.7974, 0.6629], ["H", "2i", 0.4979, 0.4987, 0.3787], ["H", "2i", 0.4975, 0.93, 0.1103], ["P", "2i", 0.483, 0.7252, 0.8416], ["O", "2i", 0.4459, 0.7723, 0.9586], ["N", "2i", 0.387, 0.96, 0.3525], ["N", "2i", 0.4936, 0.9868, 0.1937], ["Cl", "2i", 0.1245, 0.5729, 0.429]], "relaxed_in": "r²SCAN+rVV10", "starting_structure": "a measured one from the Crystallography Open Database"}, "ground_state": {"method": "r²SCAN+rVV10", "program": "our DFT code", "energy_above_hull_meV_per_atom": 225, "magnetic_order": "none"}, "notes_on_the_results": {"notes": ["What a shell has below the lowest energy that is counted, as in the 2s bands of N, O and F, is left out, so its count can be short. That limit may run through a band here, so the marks and centres of C 2p, H 1s and P 3p may depend on it.", "The remaining notes are on the crystal's structure and ground state.", "Its volume ends 7% smaller than in the measured structure from which it began. The calculation leaves out thermal and zero-point expansion."]}, "run_times": {"this_property": ["Our DFT code, r²SCAN+rVV10 single point with density of states (78 atoms, 36 k-points, 280-point k-mesh for the density of states): 3.2 min on 16 vCPUs (AMD EPYC)."]}}